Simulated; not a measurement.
{"formula": "Ti5TaFe4", "space_group": "P4/mmm", "property": "Bader charges", "method": {"name": "r²SCAN, with Bader's analysis of the density", "program": "our DFT code", "known_error": "In our tests on over 100 crystals, our DFT code's and VASP's mean charges of an element differed by 0.01 e in the median, and by about 0.3 e at most, in perchlorates, where our DFT code's match a calculation with all the electrons."}, "notes": ["Sites are numbered by element in the order of the structure's list, and are given only where an element's atoms differ by 0.05 e or more.", "A Bader charge is not an oxidation state: in a salt it's usually smaller, and in an alloy it also counts how the atoms share the space.", "Our own script averages the atoms' charges, and gives any maximum of the density on a bond between two like atoms of a non-metal or metalloid to those atoms.", "Electrons between the atoms, as in an electride, count as an atom's unless the density has a maximum there.", "The values leave out spin–orbit coupling.", "The remaining notes are on the crystal's structure and ground state.", "r²SCAN puts the magnetic metals Cr, Fe and Co too low in energy beside many of their compounds, so one that has been made can seem unstable, most of all where that element is among its competing phases."], "values": {"mean_charges_e": {"Ti": 1.24, "Ta": -0.77, "Fe": -1.36}, "charges_of_unlike_sites_e": {"Ti1": 1.31, "Ti2": 1.31, "Ti3": 1.14, "Fe1": -1.32, "Fe2": -1.4}, "mean_basin_volumes_Å3": {"Ti": 9.8, "Ta": 21.9, "Fe": 16.4}}, "structure": {"cell": {"a": 2.949, "c": 15.705}, "sites": [["Ti", "1a", 0, 0, 0], ["Ti", "2g", 0, 0, 0.1868], ["Ti", "2g", 0, 0, 0.3733], ["Ta", "1d", 0.5, 0.5, 0.5], ["Fe", "2h", 0.5, 0.5, 0.0935], ["Fe", "2h", 0.5, 0.5, 0.2806]], "relaxed_in": "r²SCAN", "starting_structure": "a calculated one from the Alexandria database"}, "ground_state": {"method": "r²SCAN", "program": "our DFT code", "energy_above_hull_meV_per_atom": 25, "magnetic_order": "none"}, "run_times": {"this_property": ["Our DFT code, r²SCAN single point with Bader charges (10 atoms, 676 k-points): 39 s on 4 vCPUs (AMD EPYC)."]}}